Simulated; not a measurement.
{"formula": "Co2Zr3B2N3", "space_group": "I4/mmm", "property": "optical response and colour of a metal", "method": {"name": "r²SCAN", "program": "dft", "known_error": "In our tests on 21 metals, its reflectance near 633 nm missed the measured one by 4 percentage points in the median, but by 19 to 28 in copper, TiN and AuAl₂, and in an earlier test by 38 in VN."}, "notes": ["The spectrum is that of independent particles, without local fields or spin–orbit coupling. The free electrons' damping isn't calculated, but taken as 0.1 eV. The transitions between bands are smeared by 0.1 eV, and their lifetimes, which would smooth peaks and dips, are left out.", "A reflectance is a flat surface's at normal incidence, and the colour is that of its mirror reflection in daylight. They and ε are means over polarisations. The film is free-standing and has that mean ε, and the sunlight is AM1.5G. The sphere is far smaller than the wavelength, and a value for a range is a mean over photon energy. The dip is the lowest clear local minimum from 390 to 750 nm, and its place is only rough.", "The lowest plasmon is taken as the first energy at which ε₁ rises through zero with an ε₂ under 2, or under 5 if that zero is sharp. The strongest peak of energy loss can lie far higher. Over 8 eV ε₁ often grazes zero, so the plasmon can be many eV wide, and another zero could have counted. Its energy hasn't been tested against measurement.", "The remaining notes are on the crystal's structure and ground state.", "r²SCAN puts the magnetic metals Cr, Fe and Co too low in energy beside many of their compounds, so this crystal's energy above the hull may be too high."], "values": {"unscreened_plasma_energy_of_free_electrons_eV": 3.79, "least_unscreened_plasma_energy_over_polarisations_eV": 2.51, "polarisation_of_plasmon_and_onset": "across c", "lowest_plasmon_eV": 15.74, "interband_onset_eV": null, "reflectance_percent": {"450 nm": 43, "550 nm": 40, "633 nm": 40, "650 nm": 41}, "permittivity_at_633_nm": {"ε1": 7.2, "ε2": 12}, "dip_in_reflectance": {"wavelength_nm": 600, "reflectance_percent": 40}, "interband_ε2": {"0.5 eV": 9.0, "0.75 eV": 18, "1 eV": 17, "1.25 eV": 12, "1.5 eV": 11, "2 eV": 11, "3 eV": 16, "5 eV": 10}, "colour_CIELAB": {"L*": 70, "a*": 1, "b*": -3, "C*": 3}, "sunlight_absorbed_by_an_opaque_piece_percent": 55, "daylight_through_a_10_nm_film_percent": 34, "width_of_hyperbolic_range_eV": 0.0, "absorption_of_a_small_sphere_in_water_um2_per_um3": {"400 to 700 nm": 13, "700 to 1350 nm": 7.3}, "mean_interband_ε2_from_800_to_2500_nm": 14}, "structure": {"cell": {"a": 3.333, "c": 19.081}, "sites": [["Co", "4d", 0, 0.5, 0.25], ["Zr", "2a", 0, 0, 0], ["Zr", "4e", 0, 0, 0.3689], ["B", "4e", 0, 0, 0.1911], ["N", "2b", 0, 0, 0.5], ["N", "4e", 0, 0, 0.1116]], "relaxed_in": "r²SCAN", "starting_structure": "a calculated one from the Alexandria database"}, "ground_state": {"method": "r²SCAN", "program": "dft", "energy_above_hull_meV_per_atom": 72, "magnetic_order": "none"}, "notes_on_the_results": {"notes": ["The free electrons' plasma energy is 3.79 eV (4.3 across c and 2.5 along c). The plasmon is given for light polarised across c, where the crystal conducts best. That polarisation's ε₁ first rises through zero at 1.01 eV, but with an ε₂ of 14 that is too damped to count as a plasmon. The lowest zero that is sharp, or has little loss, is the plasmon at 15.74 eV. By axis, the lowest plasmons are: none under 8 eV (a zero at 1.01 eV is too damped) across c and 6.85 eV (a zero at 0.44 eV is too damped) along c.", "Up to 8 eV, the mean ε₂ of the transitions between bands has local peaks of 18 at 0.9 eV, 17 at 2.9 eV and 11 at 6.0 eV. For light polarised across c, the ε₂ of the transitions between bands is already over 1 at 0.3 eV, the lowest energy that is looked at, so no onset is given. A clear window, in which it stays under 1 just above the plasmon, is looked for only where the plasmon lies under 5 eV.", "Between 0.5 and 5 eV, a small sphere of it in water absorbs with its most prominent peak at 1.27 eV, where its cross-section for each volume is 8.7 μm² per μm³ and ε is 2.3 + 9.5i for the polarisation that absorbs most. By 5 eV that cross-section has risen further, to 39. The sphere's plasmon needs ε₁ near −3.5 and a small ε₂.", "From 3.81 eV to 4.78 eV, ε₁ is negative for one polarisation and positive for another, and that is the widest of several such stretches. But to count as hyperbolic it has to be larger in size than ε₂ in both, and no such range is 0.05 eV wide. Within that stretch it comes nearest at 4.44 eV, where ε is 5.5 + 7.2i across c and −3.1 + 9.2i along c."]}, "run_times": {"this_property": ["r²SCAN single point with independent-particle optics (10 atoms, 675 k-points, 108 bands, k·p interpolation between the k-points): 98 s on 4 vCPUs (Intel Xeon)."]}}